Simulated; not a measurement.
{"formula": "Ag3Bi7S12", "space_group": "C2/m", "property": "relaxed structure and formation energy", "method": {"name": "r²SCAN", "program": "dft", "known_error": "On compounds other than oxides and halides in our tests, it missed measured formation enthalpies by 0.06 eV per atom and volumes by 1.6% on average. Its competing phases and elements may have used any of our builds. Put on one zero, their energies agreed within 0.13 meV per atom in nine of ten, but about one magnetic run in fifty ended in another state."}, "notes": ["A learned potential took the relaxation's first steps, and DFT finished it. No distortion of lower symmetry was looked for, except any that an order of spins or orbitals brings, so the crystal may be unstable against one.", "The values with spin–orbit coupling rest on a further run, with no atom moved. All the others leave it out. In our tests on four compounds of Pb, formation energies lay 0.12 eV per atom below measured enthalpies on average without the coupling, and 0.03 below with it.", "The hull is built from a list of measured and predicted phases of these elements, in the same method. Most of those were relaxed by a learned potential and then loosely by DFT, which in a few left the potential's cell as it was.", "In our tests the cohesive energies of 22 transition metals missed by 0.4 eV per atom on average, and a compound carries its elements' errors in proportion.", "Without spin–orbit coupling, which lowers free atoms of Tl, Pb, Bi and Po, the cohesive energy is too high.", "A label such as Ag1 counts that element's sites, in the structure's order.", "The formation energy is relative to fcc Ag, rhombohedral Bi and orthorhombic S₈.", "Our list of phases has no other structure of this formula, so none was compared.", "The relaxed crystal is itself among the listed phases, one from the Materials Project.", "Its two gaps alone don't show whether spin–orbit coupling has inverted the bands.", "r²SCAN puts Cu's and Ag's filled d levels too high, so such a compound's gap is typically 0.6 to 1.1 eV too narrow, and can close.", "With spin–orbit coupling a gap in r²SCAN is usually too narrow, unless the bands are inverted, so it needn't be nearer the real one than the gap without."], "structure": {"cell": {"a": 13.394, "b": 4.044, "c": 20.38, "beta": 101.67}, "sites": [["Ag", "2a", 0, 0, 0], ["Ag", "4i", 0.2966, 0, 0.5849], ["Bi", "2c", 0, 0, 0.5], ["Bi", "4i", 0.0792, 0, 0.2335], ["Bi", "4i", 0.2408, 0, 0.9117], ["Bi", "4i", 0.3822, 0, 0.3279], ["S", "4i", 0.0241, 0, 0.3672], ["S", "4i", 0.1241, 0, 0.1123], ["S", "4i", 0.2736, 0, 0.7071], ["S", "4i", 0.3496, 0, 0.4689], ["S", "4i", 0.3615, 0, 0.0287], ["S", "4i", 0.4341, 0, 0.2051]], "relaxed_in": "r²SCAN", "before_relaxation": {"source": "a calculated one from the Materials Project", "space_group": "C2/m", "cell": {"a": 13.47, "b": 4.075, "c": 20.451, "beta": 102.08}, "sites": [["Ag", "2a", 0, 0, 0], ["Ag", "4i", 0.2991, 0, 0.5877], ["Bi", "2c", 0, 0, 0.5], ["Bi", "4i", 0.0818, 0, 0.232], ["Bi", "4i", 0.2375, 0, 0.9112], ["Bi", "4i", 0.3864, 0, 0.3274], ["S", "4i", 0.032, 0, 0.3684], ["S", "4i", 0.1264, 0, 0.1114], ["S", "4i", 0.2673, 0, 0.7103], ["S", "4i", 0.3484, 0, 0.4655], ["S", "4i", 0.3624, 0, 0.029], ["S", "4i", 0.4371, 0, 0.203]]}}, "values": {"formation_energy_eV_per_atom": -0.368, "energy_above_hull_meV_per_atom": 4, "cohesive_energy_eV_per_atom": 3.1, "band_gap_eV": 0.8, "gap_is_direct": true, "least_direct_gap_eV": 0.8, "density_g_per_cm3": 6.67, "volume_Å3_per_atom": 24.57, "magnetic_order": "none", "formation_energy_with_spin_orbit_eV_per_atom": -0.266, "band_gap_with_spin_orbit_eV": 0.33, "least_direct_gap_with_spin_orbit_eV": 0.33, "dimensions_of_bonding": 3, "is_polar": false, "nearest_neighbours_Å": {"Ag–S": 2.54, "Bi–S": 2.6}, "neighbours": {"Ag1": "6 S (2 at 2.54 and 4 at 2.88 Å, the nearest two 180° apart) [AgS₆ octahedron, uneven bonds, angles 81 to 99°]", "Ag2": "6 S at 2.57 to 3.14 Å [AgS₆ octahedron, uneven bonds, angles 80 to 99°]", "Bi1, Bi2 and Bi4": "6 S at 2.66 to 2.99 Å [BiS₆ octahedron, uneven bonds, angles 84 to 97°]", "Bi3": "5 S (1 at 2.60, 2 at 2.82 and 2 at 2.85 Å)", "S1": "4 Bi (2 at 2.78, 1 at 2.79 and 1 at 2.96 Å) and 2 Ag at 3.14 Å", "S2": "1 Ag at 2.54 Å and 3 Bi (1 at 2.66 and 2 at 2.82 Å)", "S3": "1 Ag at 2.57 Å and 4 Bi (2 at 2.89 and 2 at 2.91 Å)", "S4": "3 Ag (1 at 2.60 and 2 at 2.87 Å) and 3 Bi (2 at 2.83 and 1 at 2.99 Å)", "S5": "3 Bi (1 at 2.60 and 2 at 2.85 Å) and 2 Ag at 2.88 Å", "S6": "3 Bi (1 at 2.73 and 2 at 2.78 Å)"}, "shortest_distances_of_other_pairs_Å": {"Ag–Bi": 3.83, "Ag–Ag": 3.98}, "lowest_mixture_of_other_formulas": [{"formula": "AgBi3S5", "space_group": "C2/m", "share_of_atoms": 0.818, "formation_energy_eV_per_atom": -0.383, "structure_is_from": "the Materials Project"}, {"formula": "AgBiS2", "space_group": "P3_121", "share_of_atoms": 0.182, "formation_energy_eV_per_atom": -0.32, "structure_is_from": "our own calculations"}], "energy_above_that_mixture_meV_per_atom": 4}, "notes_on_the_results": {"notes": ["Through its 6 S, Ag1 shares edges with 2 Ag and 6 Bi, and corners with 6 Bi. Through its 6 S, Ag2 shares edges with 4 Ag and 8 Bi, and corners with 5 Bi. Through its 5 to 6 S, each Bi shares edges with 2 to 6 Ag and 4 to 7 Bi, and corners with 1 to 4 Ag and 2 to 5 Bi (Bi–S–Bi 116 to 172°).", "No moments survive from a start with parallel spins.", "The band gap is direct, at the zone-boundary point k = (1, 0, 0). Here k is in the reciprocal axes of the conventional cell."]}, "run_times": {"relaxation_and_ground_state": ["The learned potential PET-MAD, first guess at the structure, which DFT may not use (22 atoms): 13 s on 4 vCPUs (Intel Xeon).", "r²SCAN single point, 2 runs (22 atoms): 19 s (24 k-points) and 38 s (20 k-points, spin-polarised) on 4 vCPUs (AMD EPYC).", "r²SCAN single point, 2 runs (22 atoms): 17 s (80 k-points) and 34 s (96 k-points) on 16 vCPUs.", "r²SCAN relaxation (22 atoms, 40 k-points, 8 steps): 25 s on 16 vCPUs (AMD EPYC).", "r²SCAN single point with band energies, 2 runs (22 atoms, 48 k-points): 17 s (bands at 28 k-points) and 29 s (bands at 98 k-points) on 16 vCPUs (AMD EPYC).", "r²SCAN+SOC single point with band energies, 2 runs (22 atoms, 24 k-points): 27 s (with a search for the band edges over many further k-points) and 28 s (bands at 10 k-points) on 16 vCPUs (AMD EPYC).", "Together these used 52 vCPU-minutes."]}}